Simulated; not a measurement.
{"formula": "Y2O2(CO3)", "space_group": "Cmcm", "property": "electric field gradients and quadrupole couplings", "method": {"name": "r²SCAN", "program": "dft", "known_error": "In our tests on 74 crystals, 83 quadrupole couplings of various elements lay typically 10% from the measured ones, and within 25% four times in five, though small ones can be far off."}, "notes": ["The gradients are for atoms at rest. Vzz is the tensor's principal value of largest size. A coupling is the size of eQVzz/h, for the isotope's tabulated quadrupole moment Q (Stone, IAEA, INDC(NDS)-0833, 2021). A site's number counts its element's sites in the structure's order.", "The remaining notes are on the crystal's structure and ground state.", "The gap in r²SCAN is typically 20 to 30% too narrow, by our tests."], "caution": "Some of these results are doubtful; see the notes after them.", "values": {"sites": {"Y": {"Vzz_1e21_V_per_m2": -3.11, "asymmetry": 0.56}, "C": {"Vzz_1e21_V_per_m2": 2.93, "asymmetry": 0.19}, "O1": {"Vzz_1e21_V_per_m2": 10.4, "asymmetry": 0.88, "Vzz_axis": "along b (towards a neighbouring C)", "isotope": "17O", "quadrupole_coupling_size_MHz": 6.43, "highest_NQR_line_MHz": 1.73}, "O2": {"Vzz_1e21_V_per_m2": -1.38, "asymmetry": 0.41, "Vzz_axis": "along c (towards a neighbouring Y)", "isotope": "17O", "quadrupole_coupling_size_MHz": 0.852, "highest_NQR_line_MHz": 0.248}, "O3": {"Vzz_1e21_V_per_m2": 12.9, "asymmetry": 0.91, "Vzz_axis": "towards a neighbouring C", "isotope": "17O", "quadrupole_coupling_size_MHz": 7.98, "highest_NQR_line_MHz": 2.14}}}, "structure": {"cell": {"a": 3.766, "b": 6.834, "c": 15.062}, "sites": [["Y", "8f", 0, 0.1654, 0.0933], ["C", "4c", 0, 0.428, 0.25], ["O", "4c", 0, 0.2425, 0.25], ["O", "8f", 0, 0.1633, 0.5576], ["O", "8f", 0, 0.4837, 0.6744]], "relaxed_in": "r²SCAN", "starting_structure": "a calculated one, made by putting other elements into a structure from the Materials Project or the Crystallography Open Database and relaxing it with the learned potential PET-OMat"}, "ground_state": {"method": "r²SCAN", "program": "dft", "energy_above_hull_meV_per_atom": 32, "magnetic_order": "none"}, "notes_on_the_results": {"notes": ["By Löwdin's projections, O1's p orbital along the axis of Vzz holds 1.45 electrons, and the two across it 1.70 each on average; O2's p orbital along the axis of Vzz holds 1.70 electrons, and the two across it 1.67 each on average; O3's p orbital along the axis of Vzz holds 1.42 electrons, and the two across it 1.73 each on average. These counts move charge from anions to cations, so they compare only between sites with like neighbours, and to about 0.03 electron. In our tests such counts followed large changes of a gradient, but not always those of about 10%.", "Where the asymmetry is near 1, Vzz's sign and axis say little.", "The remaining notes are on the crystal's structure and ground state.", "The crystal lies 32 meV per atom above another structure of this formula, one built by analogy with a form of La₂CO₅, in space group C2/c."]}, "run_times": {"this_property": ["r²SCAN single point with electric field gradients (16 atoms, 216 k-points): 12 s on 4 vCPUs (AMD EPYC).", "r²SCAN single point (16 atoms, 216 k-points): 18 s on 4 vCPUs (AMD EPYC).", "Together these used 2.0 vCPU-minutes."]}}